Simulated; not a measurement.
{"formula": "K3UF7", "space_group": "I4_1/a", "property": "refractive index and optical absorption", "method": {"name": "r²SCAN+U by independent particles, moved to HSE06's gap, without excitons, local fields, phonons or spin–orbit coupling", "program": "dft", "known_error": "We have no test on magnets, and in our tests on 54 other crystals with direct gaps over 1.2 eV, it missed the refractive index measured below the gap by 3% on average."}, "notes": ["In a magnet one shift for all transitions is crude, and those within an ion's own shell, which colour many such crystals, are missing. With uranium, spin–orbit coupling could lower the edge by anything from almost nothing to about 1.2 eV, and no value from this spectrum is corrected for that. If p, d or f levels of uranium form a band edge, spin–orbit coupling mixes them, which can brighten a weak or forbidden transition, though not one that parity forbids. r²SCAN+U misplaces the f levels of uranium, so the transitions from or to them are unreliable.", "Spin–orbit coupling, which is left out, splits a partly filled f shell, and may change the gap and this spectrum markedly.", "The onsets share the error of HSE06's gap. We have no test on such magnets, and in our tests on four magnetic dioxides of actinides HSE06 missed the measured gap by 0.3 eV on average.", "Coordinates of k are in the reciprocal axes of the conventional cell.", "The remaining notes are on the crystal's structure and ground state.", "The ground state's moments on uranium are the spins alone, without the orbital moments that spin–orbit coupling brings. The real moments on uranium, and their order, may be quite different, or they may vanish.", "In our tests on UO₂, CeO₂ and CeF₃, the gap in r²SCAN+U was about 1 to 3 eV too narrow (against the measured gaps in Chen and Kaltsoyannis, J. Phys. Chem. C 126, 11426, 2022; Lukens et al., Chemical Science, 2023; and Itoh et al., Journal of Luminescence, 2009).", "With spin–orbit coupling a gap in r²SCAN+U is usually too narrow, so it needn't be nearer the real one than the gap without.", "r²SCAN+U can choose the wrong magnetic order, or give one to a crystal that really has none."], "caution": "The crystal's structure or ground state is in some doubt; see the notes after the results.", "values": {"refractive_index_at_long_wavelengths": 1.47, "electronic_permittivity": 2.15, "refractive_index_at_589_nm": 1.47, "birefringence_at_long_wavelengths": 0.001, "birefringence_at_589_nm": 0.001, "abbe_number": 78, "onset_of_direct_absorption_at_1_per_μm_eV": 6.7, "onset_above_band_gap_eV": 2.93, "onset_of_direct_absorption_at_10_per_μm_eV": 6.95, "direct_absorption_at_589_nm_per_μm": 0, "efficiency_of_an_ideal_solar_cell_0.5_μm_thick_by_direct_absorption_percent": 0.0}, "measured": ["Measured on K3UF7 (phase not stated): refractive index 1.41 (at 589 nm, least principal value).", "Measured on K3UF7 (phase not stated): refractive index 1.426 (at 589 nm, greatest principal value)."], "structure": {"origin_choice": 2, "cell": {"a": 9.22, "c": 18.077}, "sites": [["K", "4a", 0, 0.25, 0.125], ["K", "4b", 0, 0.25, 0.625], ["K", "16f", 0.2162, 0.0064, 0.4861], ["U", "8e", 0, 0.25, 0.3543], ["F", "8e", 0, 0.25, 0.4797], ["F", "16f", 0.0077, 0.3947, 0.2541], ["F", "16f", 0.0717, 0.4779, 0.3918], ["F", "16f", 0.0725, 0.4744, 0.8975]], "relaxed_in": "r²SCAN+U (U = 1 eV on uranium)", "starting_structure": "a measured one from the Crystallography Open Database"}, "ground_state": {"method": "r²SCAN+U", "program": "dft", "energy_above_hull_meV_per_atom": 20, "magnetic_order": "ferromagnetic", "kind_of_order_is_decided_in_this_method": false}, "notes_on_the_results": {"notes": ["Every transition is moved up by 1.59 eV, which makes the least direct gap 3.77 eV, as in HSE06. That is also its band gap.", "The transition across r²SCAN+U's least direct gap, at the zone-boundary point k = (0.5, 0.5, 0), is forbidden or nearly so: its Kane energy 2|p|²/m is under 0.01 eV. No transition at that point up to 3.0 eV higher has a mean Kane energy of 1 eV.", "Direct absorption that is under 1 per μm, but can still matter in a thick piece, begins at the least direct gap of 3.77 eV.", "The polarisations' onsets lie close together: their spread, from where one reaches 1 per μm to where all do, is 0.07 eV.", "Up to 11 eV, the mean ε₂, smoothed by 0.1 eV, has peaks of 0.66 at 7.0 eV, 0.72 at 8.5 eV, 1.0 at 9.3 eV and 1.1 at 10.1 eV.", "The remaining notes are on the crystal's structure and ground state.", "The magnetic order is undecided, since the lowest states are too close to rank with confidence.", "The ground state's band edges weren't searched for again with spin–orbit coupling, so its gap with that may be too wide."]}, "run_times": {"this_property": ["HSE06 single point with band energies, 2 runs (44 atoms, 16 k-points, bands at 2 k-points, spin-polarised): 9.4 to 14 min each on 32 vCPUs (AMD EPYC).", "PBEsol+U single point, with its SCF unconverged (44 atoms, 9 k-points, spin-polarised): 2.5 min on 4 vCPUs (AMD EPYC).", "PBEsol+U single point, 2 runs (44 atoms, 9 k-points, spin-polarised): 32 s to 6.2 min each on 4 vCPUs (AMD EPYC).", "PBEsol+U search for the lowest filling of the orbitals (44 atoms, 9 k-points, spin-polarised, light settings): 3.7 min on 16 vCPUs (Intel Xeon).", "r²SCAN+U single point with independent-particle optics, 2 runs (44 atoms, 4×4×4 k-mesh, spin-polarised): 2.6 min (1 k-point for the optics, 115 empty bands) and 39 min (201 empty bands, k·p interpolation between the k-points) on 16 vCPUs (AMD EPYC).", "Together these used 25 vCPU-hours."]}}